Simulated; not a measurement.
{"formula": "ScPt3", "space_group": "Pm-3m", "property": "relaxed structure and ground state", "method": {"name": "B3LYP", "program": "dft", "in_general": "The crystal is relaxed with density functional theory in a plane-wave PAW code, using B3LYP, a hybrid functional that was fitted to molecules, with a fifth of exact exchange, with spin. DFT starts from a learned potential's guess (PET-MAD or PET-OMat) where that lies near the starting structure, and from the starting structure too where the guess goes far. A few collinear magnetic orders are tried wherever a moment survives, and the relaxation keeps the starting symmetry unless such an order lowers it. All this is at 0 K, for perfectly ordered crystals, without zero-point energy, spin–orbit coupling, a Hubbard U or long-range dispersion forces. Here r²SCAN relaxes each crystal first and searches its magnetic orders. B3LYP then relaxes it again on a coarser k-mesh, and its energy is corrected to the usual mesh by the change that r²SCAN shows between the two. In HSE06, where we tested it, that leaves an error of about 2 meV per atom in an insulator, and up to 20 in a metal. Where both functionals give a crystal no moments and a gap of over 0.15 eV, and r²SCAN shows that the coarser mesh displaces its structure, that is corrected in the same way."}, "notes": ["B3LYP began from r²SCAN's result, and ran on a coarser k-mesh. Its energy is corrected to the usual mesh by the change that r²SCAN shows between the two, which in a metal leaves it uncertain by 5 to 20 meV per atom."], "values": {"volume_Å3_per_atom": 16.42, "density_g_per_cm3": 15.93, "formation_energy_eV_per_atom": -1.21, "band_gap_eV": 0.0, "magnetic_order": "ferromagnetic", "net_spin_moment_μB_per_formula_unit": 0.26, "largest_atomic_spin_moment_μB": 0.11}, "structure": {"cell": {"a": 4.035}, "sites": [["Sc", "1a", 0, 0, 0], ["Pt", "3c", 0, 0.5, 0.5]], "relaxed_in": "B3LYP", "starting_structure": "a measured one from the Crystallography Open Database", "before_relaxation": {"space_group": "Pm-3m", "cell": {"a": 3.954}, "sites": [["Sc", "1a", 0, 0, 0], ["Pt", "3c", 0, 0.5, 0.5]]}}, "measured": ["Measured at an unlisted temperature: a = 3.954 Å (Bronger, Journal of the Less-Common Metals 12, 63, 1967; COD 1523300). The relaxed volume is 6.3% larger."], "notes_on_the_results": {"notes": ["Relaxed ScPt₃: space group Pm-3m, 4 atoms in the primitive cell, 16.42 Å³ per atom, 15.93 g/cm³", "Neighbours: Sc has 12 Pt at 2.85 Å [cuboctahedron]. Pt has 4 Sc at 2.85 Å and 8 Pt at 2.85 Å [cuboctahedron].", "Formation energy: −1.210 eV per atom, from hcp Sc (space group P6_3/mmc, ferromagnetic in the lowest state that our search found in B3LYP, unlike the real metal) and fcc Pt (space group Fm-3m, ferromagnetic in the lowest state that our search found in B3LYP, unlike the real metal).", "Magnetism: ferromagnetic, with a net moment of 0.26 μB per formula unit (μ₀M = 0.045 T). The moments within atomic spheres, whose radii are about 0.4 of each atom's shortest bond and so grow with it, are Sc −0.04, Pt 0.11 μB. r²SCAN gives smaller moments or none. These came from a start with parallel high spins in B3LYP, which ended 3 meV per atom below its run from r²SCAN's state, before any atom moved. Opposed spins of that size weren't tried, so they may lie lower.", "r²SCAN had relaxed the crystal to 15.74 Å³ per atom.", "Band gap (B3LYP): none, so it is a metal."]}, "run_times": {"this_calculation": ["r²SCAN single point, 10 runs (4 atoms): from 3 s (500 k-points) to 11 s (500 k-points, spin-polarised, light settings) on 4 vCPUs, summing to 68 s.", "r²SCAN relaxation, 2 runs (4 atoms, 5 steps): 16 s (686 k-points) and 29 s (3,456 k-points) on 4 vCPUs (Intel Xeon).", "B3LYP single point, 3 runs (4 atoms, 500 k-points): from 18 s to 3.2 min (spin-polarised) on 16 vCPUs, summing to 5.6 min.", "B3LYP relaxation, 2 runs (4 atoms, 500 k-points, 5 steps): 99 s and 5.1 min (spin-polarised) on 16 vCPUs.", "Together these used 3.4 vCPU-hours."]}}